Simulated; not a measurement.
{"formula": "La2RhPd3Sn2", "space_group": "P3m1", "property": "relaxed structure and formation energy", "method": {"name": "r²SCAN", "program": "dft", "known_error": "On alloys and other crystals with few anions or none in our tests, it missed measured formation enthalpies by 0.05 eV per atom and volumes by 1.5% on average. Its competing phases and elements may have used any of our builds. Put on one zero, their energies agreed within 0.13 meV per atom in nine of ten, but about one magnetic run in fifty ended in another state."}, "notes": ["A learned potential took the relaxation's first steps, and DFT finished it. No distortion of lower symmetry was looked for, except any that an order of spins or orbitals brings, so the crystal may be unstable against one.", "The values with spin–orbit coupling rest on a further run, with no atom moved. All the others leave it out.", "The hull is built from a list of measured and predicted phases of these elements, in the same method. Most of those were relaxed by a learned potential and then loosely by DFT, which in a few left the potential's cell as it was.", "In our tests the cohesive energies of 22 transition metals missed by 0.4 eV per atom on average, and a compound carries its elements' errors in proportion.", "The states at the Fermi level are averaged over about 0.1 eV.", "A label such as La1 counts that element's sites, in the structure's order.", "The formation energy is relative to double hcp La, fcc Rh, fcc Pd (ferromagnetic in r²SCAN, unlike the real metal; the moments lower that metal by about 10 meV per Pd atom) and grey Sn.", "Our list of phases has no other structure of this formula, so none was compared.", "r²SCAN puts grey tin, the reference for Sn, about 0.1 eV per atom too far below white tin, the metal (against the real difference in Mehl et al., arXiv:2010.07168). So a metal's formation energy can be about 0.1 eV too high for each Sn atom, as our fit to measured intermetallics also finds, with a wide scatter. That changes its energy above the hull only where elemental Sn is a competing phase."], "values": {"formation_energy_eV_per_atom": -0.848, "energy_above_hull_meV_per_atom": 37, "cohesive_energy_eV_per_atom": 4.86, "band_gap_eV": 0.0, "states_at_fermi_level_per_eV_per_atom": 0.62, "unenhanced_sommerfeld_coefficient_mJ_per_K2_per_mol_of_atoms": 1.46, "density_g_per_cm3": 8.88, "volume_Å3_per_atom": 21.92, "magnetic_order": "none", "formation_energy_with_spin_orbit_eV_per_atom": -0.846, "band_gap_with_spin_orbit_eV": 0.0, "states_at_fermi_level_with_spin_orbit_per_eV_per_atom": 0.61, "dimensions_of_bonding": 3, "is_polar": true, "nearest_neighbours_Å": {"Rh–Sn": 2.72, "Pd–Sn": 2.75, "La–Rh": 2.96, "La–Pd": 3.05}, "neighbours": {"La1": "1 Rh at 2.96 Å, 7 Pd (1 at 3.08, 3 at 3.12 and 3 at 3.16 Å) and 6 Sn (3 at 3.58 and 3 at 3.61 Å)", "La2": "5 Pd (1 at 3.05, 1 at 3.14 and 3 at 3.19 Å), 3 Rh at 3.16 Å and 6 Sn (3 at 3.47 and 3 at 3.62 Å)", "Rh": "3 Sn at 2.72 Å, 4 La (1 at 2.96 and 3 at 3.16 Å) and 4 Pd (3 at 2.99 and 1 at 3.45 Å)", "Pd1": "3 Sn at 2.76 Å, 3 Pd at 3.01 Å, 4 La (1 at 3.08 and 3 at 3.19 Å) and 1 Rh at 3.45 Å", "Pd2": "3 Sn at 2.79 Å, 3 Rh at 2.99 Å, 4 La (1 at 3.05 and 3 at 3.12 Å) and 1 Pd at 3.31 Å", "Pd3": "3 Sn at 2.75 Å, 4 Pd (3 at 3.01 and 1 at 3.31 Å) and 4 La (1 at 3.14 and 3 at 3.16 Å)", "Sn1": "3 Rh at 2.72 Å, 3 Pd at 2.79 Å and 6 La (3 at 3.47 and 3 at 3.61 Å) [distorted icosahedron]", "Sn2": "6 Pd (3 at 2.75 and 3 at 2.76 Å) and 6 La (3 at 3.58 and 3 at 3.62 Å) [distorted icosahedron]"}, "lowest_mixture_of_other_formulas": [{"formula": "LaPd2Sn", "space_group": "Pnma", "share_of_atoms": 0.382, "formation_energy_eV_per_atom": -0.9, "structure_is_from": "Alexandria"}, {"formula": "La3RhPd2Sn3", "space_group": "P-62m", "share_of_atoms": 0.232, "formation_energy_eV_per_atom": -0.993, "structure_is_from": "OQMD"}, {"formula": "LaRh3Sn2", "space_group": "P6mm", "share_of_atoms": 0.199, "formation_energy_eV_per_atom": -0.762, "structure_is_by_analogy": true}, {"formula": "La4Pd12Sn", "space_group": "Im-3m", "share_of_atoms": 0.188, "formation_energy_eV_per_atom": -0.85, "structure_is_from": "Alexandria"}], "energy_above_that_mixture_meV_per_atom": 37}, "structure": {"cell": {"a": 4.618, "c": 9.493}, "sites": [["La", "1a", 0, 0, 0], ["La", "1b", "1/3", "2/3", 0.4908], ["Rh", "1a", 0, 0, 0.3119], ["Pd", "1a", 0, 0, 0.6758], ["Pd", "1b", "1/3", "2/3", 0.1701], ["Pd", "1b", "1/3", "2/3", 0.8219], ["Sn", "1c", "2/3", "1/3", 0.2566], ["Sn", "1c", "2/3", "1/3", 0.749]], "relaxed_in": "r²SCAN", "before_relaxation": {"source": "a calculated one from the Open Quantum Materials Database", "space_group": "P3m1", "cell": {"a": 4.644, "c": 9.371}, "sites": [["La", "1a", 0, 0, 0], ["La", "1b", "1/3", "2/3", 0.4926], ["Rh", "1a", 0, 0, 0.318], ["Pd", "1a", 0, 0, 0.6685], ["Pd", "1b", "1/3", "2/3", 0.1673], ["Pd", "1b", "1/3", "2/3", 0.827], ["Sn", "1c", "2/3", "1/3", 0.2573], ["Sn", "1c", "2/3", "1/3", 0.7487]]}}, "notes_on_the_results": {"notes": ["No lower state came from starting with parallel spins. The first, coarse run had moments, which died in the relaxation."]}, "run_times": {"relaxation_and_ground_state": ["The learned potential PET-MAD, first guess at the structure, which DFT may not use (8 atoms): 8 s on 4 vCPUs (AMD EPYC).", "r²SCAN single point, 5 runs (8 atoms): from 11 s (243 k-points, light settings) to 24 s (243 k-points, spin-polarised, light settings) on 4 vCPUs (AMD EPYC), summing to 97 s.", "r²SCAN relaxation, 2 runs (8 atoms, 243 k-points, spin-polarised, 5 steps): 18 to 21 s each on 16 vCPUs (AMD EPYC).", "r²SCAN single point with band energies (8 atoms, 375 k-points, bands at 167 k-points): 11 s on 16 vCPUs (AMD EPYC).", "r²SCAN single point with density of states (8 atoms, 144 k-points, 1,152-point k-mesh for the density of states): 29 s on 4 vCPUs (AMD EPYC).", "r²SCAN+SOC single point with density of states (8 atoms, 144 k-points, 1,152-point k-mesh for the density of states): 26 s on 16 vCPUs (AMD EPYC).", "Together these used 29 vCPU-minutes."]}}